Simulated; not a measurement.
{"formula": "Zr4RuZn3", "space_group": "P4/mmm", "property": "optical response and colour of a metal", "method": {"name": "r²SCAN", "program": "dft", "known_error": "In our tests on 21 metals, its reflectance near 633 nm missed the measured one by 4 percentage points in the median, but by 19 to 28 in copper, TiN and AuAl₂, and in an earlier test by 38 in VN."}, "notes": ["The spectrum is that of independent particles, without local fields or spin–orbit coupling. The free electrons' damping isn't calculated, but taken as 0.1 eV. The transitions between bands are smeared by 0.1 eV, and their lifetimes, which would smooth peaks and dips, are left out.", "A reflectance is a flat surface's at normal incidence, and the colour is that of its mirror reflection in daylight. They and ε are means over polarisations. The film is free-standing and has that mean ε, and the sunlight is AM1.5G. The sphere is far smaller than the wavelength, and a value for a range is a mean over photon energy.", "The lowest plasmon is taken as the first energy at which ε₁ rises through zero with an ε₂ under 2, or under 5 if that zero is sharp. The strongest peak of energy loss can lie far higher. Over 8 eV ε₁ often grazes zero, so the plasmon can be many eV wide, and another zero could have counted. Its energy hasn't been tested against measurement."], "values": {"unscreened_plasma_energy_of_free_electrons_eV": 2.25, "least_unscreened_plasma_energy_over_polarisations_eV": 2.16, "polarisation_of_plasmon_and_onset": "none, as they are those of the mean ε", "lowest_plasmon_eV": 14.99, "interband_onset_eV": null, "reflectance_percent": {"450 nm": 50, "550 nm": 57, "633 nm": 57, "650 nm": 58}, "permittivity_at_633_nm": {"ε1": 1.4, "ε2": 26}, "interband_ε2": {"0.5 eV": 49, "0.75 eV": 37, "1 eV": 37, "1.25 eV": 30, "1.5 eV": 29, "2 eV": 25, "3 eV": 15, "5 eV": 8.3}, "colour_CIELAB": {"L*": 80, "a*": -2, "b*": 5, "C*": 6}, "sunlight_absorbed_by_an_opaque_piece_percent": 44, "daylight_through_a_10_nm_film_percent": 19, "width_of_hyperbolic_range_eV": 0.0, "absorption_of_a_small_sphere_in_water_um2_per_um3": {"400 to 700 nm": 13, "700 to 1350 nm": 4.0}, "mean_interband_ε2_from_800_to_2500_nm": 35}, "structure": {"cell": {"a": 3.3, "c": 13.281}, "sites": [["Zr", "2g", 0, 0, 0.1209], ["Zr", "2g", 0, 0, 0.3738], ["Ru", "1c", 0.5, 0.5, 0], ["Zn", "1d", 0.5, 0.5, 0.5], ["Zn", "2h", 0.5, 0.5, 0.2486]], "relaxed_in": "r²SCAN", "starting_structure": "a calculated one from the Alexandria database"}, "ground_state": {"method": "r²SCAN", "program": "dft", "energy_above_hull_meV_per_atom": 16, "magnetic_order": "none"}, "notes_on_the_results": {"notes": ["The free electrons' plasma energy is 2.25 eV (2.3 across c and 2.2 along c). The mean ε₁ first rises through zero at 0.37 eV, but with an ε₂ of 70 that is too damped to count as a plasmon. The lowest zero that is sharp, or has little loss, is the plasmon at 14.99 eV.", "The mean ε₂ of the transitions between bands is already over 1 at 0.3 eV, the lowest energy that is looked at, so no onset is given. A clear window, in which it stays under 1 just above the plasmon, is looked for only where the plasmon lies under 5 eV.", "At 633 nm, by axis, ε is 2.6 + 27i across c and −1.2 + 26i along c.", "The absorption of a small sphere of it in water has no strong, clear peak between 0.5 and 5 eV, but rises to 64 μm² per μm³ by 5 eV. The sphere's plasmon needs ε₁ near −3.5 and a small ε₂.", "From 1.84 eV to 2.23 eV, ε₁ is negative for one polarisation and positive for another, and that is the widest of several such stretches. But to count as hyperbolic it has to be larger in size than ε₂ in both, and no such range is 0.05 eV wide. Within that stretch it comes nearest at 1.92 eV, where ε is 3.3 + 28i across c and −1.4 + 27i along c."]}, "run_times": {"this_property": ["r²SCAN single point with independent-particle optics (8 atoms, 392 k-points, 119 bands, k·p interpolation between the k-points): 88 s on 4 vCPUs (AMD EPYC)."]}}